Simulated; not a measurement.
{"formula": "ZrRh2", "space_group": "P6_3/mmc", "property": "plasma frequency and Fermi velocity", "method": {"name": "r²SCAN", "program": "The DFT code and BoltzTraP2 26.3.1", "known_error": "In our tests on 28 metals, its plasma frequencies missed the measured ones by 13% in the median and were mostly too high, most of all in the magnets Fe and FeSn, at 1.7 and 2.6 times the measured."}, "notes": ["BoltzTraP2 interpolated the bands from 1105 irreducible k-points. The sums over the Fermi surface are at 300 K, without spin–orbit coupling. The plasma frequency is Drude's, unscreened. All electrons are taken to have one mean free path λ, which isn't calculated. Correlations that make electrons heavier are left out."], "structure": {"cell": {"a": 4.485, "c": 5.525}, "sites": [["Zr", "2c", "1/3", "2/3", 0.25], ["Rh", "2a", 0, 0, 0], ["Rh", "2d", "1/3", "2/3", 0.75]], "relaxed_in": "r²SCAN", "starting_structure": "a calculated one from the Alexandria database"}, "values": {"plasma_frequency_eV": 3.6, "rms_fermi_velocity_1e5_m_per_s": 3.95, "resistivity_times_mean_free_path_1e-16_ohm_m2": 16.2, "lowest_plasma_frequency_eV": 3.17, "highest_plasma_frequency_eV": 4.35, "resistivity_times_mean_free_path_along_best_axis_1e-16_ohm_m2": 9.99, "resistivity_times_mean_free_path_along_worst_axis_1e-16_ohm_m2": 23.5}, "ground_state": {"method": "r²SCAN", "program": "dft", "energy_above_hull_meV_per_atom": 38, "magnetic_order": "none"}, "notes_on_the_results": {"notes": ["The plasma frequency is 3.17 eV in the ab plane and 4.35 along c, with a root mean square of 3.60. On their own k-mesh, these sums have 0.51 states per eV and atom at the Fermi level.", "The resistivity times λ is 23.5 × 10⁻¹⁶ Ω m² in the ab plane and 9.99 along c, with a harmonic mean of 16.2.", "The remaining notes are on the crystal's structure and ground state.", "Another structure of this formula, one from OQMD in space group Pnma, lies 16 meV per atom below the crystal."]}, "run_times": {"this_property": ["r²SCAN single point with band energies, 5 runs (6 atoms, 567 k-points): from 15 s (bands at 80 k-points) to 50 s (bands at 320 k-points) on 4 vCPUs, summing to 1.9 min.", "r²SCAN single point with band energies, 2 runs (6 atoms, 567 k-points): 6 s (bands at 432 k-points) and 11 s (bands at 1,105 k-points) on 16 vCPUs (AMD EPYC).", "BoltzTraP2, band interpolation and Boltzmann transport, 4 runs (6 atoms, 4 bands): from 4 s (80 irreducible k-points) to 13 s (1,105 irreducible k-points) on 4 vCPUs (AMD EPYC), summing to 28 s.", "Together these used 14 vCPU-minutes."]}}